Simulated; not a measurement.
{"formula": "Sc4SeS3", "space_group": "Pm-3m", "property": "Bader charges", "method": {"name": "r²SCAN, with Bader's analysis of the density", "program": "our DFT code", "known_error": "In our tests on over 100 crystals, our DFT code's and VASP's mean charges of an element differed by 0.01 e in the median, and by about 0.3 e at most, in perchlorates, where our DFT code's match a calculation with all the electrons."}, "notes": ["A Bader charge is not an oxidation state: in a salt it's usually smaller, and in an alloy it also counts how the atoms share the space.", "Our own script averages the atoms' charges, and gives any maximum of the density on a bond between two like atoms of a non-metal or metalloid to those atoms.", "Electrons between the atoms, as in an electride, count as an atom's unless the density has a maximum there."], "caution": "The crystal's structure or ground state is in some doubt; see the notes after the results.", "values": {"mean_charges_e": {"Sc": 1.61, "Se": -1.57, "S": -1.62}, "mean_basin_volumes_Å3": {"Sc": 11.0, "Se": 27.0, "S": 25.4}}, "structure": {"cell": {"a": 5.277}, "sites": [["Sc", "1a", 0, 0, 0], ["Sc", "3c", 0, 0.5, 0.5], ["Se", "1b", 0.5, 0.5, 0.5], ["S", "3d", 0.5, 0, 0]], "relaxed_in": "r²SCAN", "starting_structure": "a calculated one from the Alexandria database"}, "ground_state": {"method": "r²SCAN", "program": "our DFT code", "energy_above_hull_meV_per_atom": 62, "magnetic_order": "none"}, "notes_on_the_results": {"notes": ["The remaining notes are on the crystal's structure and ground state.", "Another structure of this formula, one built by analogy with a form of Y₄SeS₃, in space group P6_3/mmc, lies 51 meV per atom below the crystal."]}, "run_times": {"this_property": ["Our DFT code, r²SCAN single point with Bader charges (8 atoms, 686 k-points): 11 s on 4 vCPUs (AMD EPYC)."]}}